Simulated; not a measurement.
{"formula": "SrO", "space_group": "Fm-3m", "property": "quasiparticle band gap", "method": {"name": "G₀W₀ from r²SCAN, without phonons or spin–orbit coupling, but for the values that name the coupling", "program": "dft", "known_error": "In our tests on 25 oxides such as SnO₂, CaO and LaAlO₃, G₀W₀ from r²SCAN missed 12 measured band gaps by 0.4 eV on average, either way, and lay 0.3 above 13 edges of absorption."}, "notes": ["For the gap with spin–orbit coupling, each band edge is moved as the coupling moves it in r²SCAN.", "Excitons absorb light below this gap: by some tens of meV in a covalent semiconductor, by up to several tenths of an eV in an oxide, and by 1 to 4 eV where molecular ions or separate groups, such as NO₂⁻ or VO₄³⁻, hold them.", "The DFT code gives the quasiparticle levels, and our own scripts extrapolate them in plane waves and k-points and interpolate them onto a denser mesh of k-points."], "caution": "The crystal's structure or ground state is in some doubt; see the notes after the results.", "structure": {"cell": {"a": 5.16}, "sites": [["Sr", "4a", 0, 0, 0], ["O", "4b", 0.5, 0.5, 0.5]], "relaxed_in": "r²SCAN", "starting_structure": "a measured one from the Crystallography Open Database"}, "values": {"band_gap_eV": 5.61, "gap_type": "indirect", "valence_top_at": "Γ", "conduction_bottom_at": "X", "least_direct_gap_eV": 5.74, "least_direct_gap_at": "X", "numerical_error_eV": 0.06, "quasiparticle_weight_at_valence_top": 0.76, "quasiparticle_weight_at_conduction_bottom": 0.85, "gap_between_the_same_states_in_r²SCAN_eV": 3.8, "gap_between_the_same_states_with_bare_exchange_eV": 13.1, "band_gap_with_spin_orbit_eV": 5.6, "least_direct_gap_with_spin_orbit_eV": 5.7}, "measured": ["The measured least direct gap is 5.79 eV, at X, at an unstated temperature, by optical measurements, on a single crystal (quoted by Cappellini et al., arXiv:cond-mat/0003275, 2000).", "A measured gap includes the effects of vibrations and of spin–orbit coupling, which usually narrow it, and an optical one is lower again by the exciton's binding. Where the gap is indirect, a value that isn't said to be direct or indirect may be the lowest direct gap.", "Measured: band gap 5.7 eV.", "Measured: band gap 6.0 eV.", "Measured: smallest direct gap 5.79 eV (NaCl structure, 2 K, at X)."], "ground_state": {"method": "r²SCAN", "program": "dft", "energy_above_hull_meV_per_atom": 0, "band_gap_eV": 3.8, "magnetic_order": "none"}, "notes_on_the_results": {"notes": ["On 128 k-points, with the screening and the empty bands cut off at 100 eV, G₀W₀'s gap is an unconverged 5.00 eV. Extrapolating the mesh, from 64 and 128 points, changes that by +0.02 eV. Extrapolating the basis, by runs with harder PAW files and cutoffs of up to 600 eV on a coarser mesh, changes it by +0.59 eV. The numerical error is about ±0.06 eV, mostly from the basis.", "Spin–orbit coupling changes r²SCAN's gap by under 0.02 eV.", "The remaining notes are on the crystal's structure and ground state.", "Learned potentials relaxed some other structures of this formula and put them higher, and DFT didn't calculate them, so one may still be lower."]}, "run_times": {"this_property": ["G₀W₀@r²SCAN quasiparticle energies with their ground state, 6 runs (2 atoms): from 1 s (16 k-points, 86 bands, 100 eV screening cutoff) to 59 s (16 k-points, 1,154 bands, 600 eV screening cutoff) on 4 vCPUs (Intel Xeon), summing to 97 s.", "r²SCAN single point with band energies (2 atoms, 7×7×7 k-mesh, bands at 9 k-points): 1 s on 4 vCPUs (Intel Xeon).", "r²SCAN+SOC single point with band energies (2 atoms, 7×7×7 k-mesh, with a search for the band edges): 5 s on 4 vCPUs (Intel Xeon).", "Together these used 6.9 vCPU-minutes."]}}